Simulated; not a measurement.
{"material": "amorphous SiO₂/largely crystalline HfO₂ with an oxide layer of 75% Ag and 25% B", "family": "dipole layers between amorphous silica and largely crystalline hafnia", "design": {"dopant": "B", "codopant": "Ag", "share": 75}, "added_cations_1e14_per_cm2": {"Ag": 5.44, "B": 1.81}, "method": "Learned potentials made this structure. NEP89 quenched the two films, and PET-MAD relaxed them, and then, with every mass set to 25 u, melted the middle of the stack at 5000 K, held it at 3200 K for 4.5 ps, cooled it to 1400 K in 9 ps and then to 100 K, and relaxed it. r²SCAN at 500 eV (PAW, Γ point, dipole correction) then relaxed it for up to 12 steps, towards 0.12 eV/Å. Atoms tagged 0 stayed where the potentials put them, and those tagged 2 moved as one body. The undoped stacks' and crystalline oxides' values were calculated beforehand in the DFT code, with the same PAW files. A threshold shift is the vacuum step of a blank, which is the same stack with a layer of HfO₂, less this stack's.", "check_against_measurements": "This method missed its check: for six elements, differences between mean shifts were 0.32 V off, where 0.25 was allowed and predicting no change gives 0.44. That supports a large change's direction, and not its size. The other quantities are unchecked. No measured shift was compared for Ag. No measured shift was compared for B.", "limits": "There is no silicon channel, gate metal or fixed charge, and the layer was put at the interface by hand. The potentials have no explicit long-range electrostatics. PET-MAD's energies favour large dipoles more than r²SCAN's do, so it probably exaggerates differences between layers. The slab's free faces can set its gap. The melt's height is fixed by an assumed volume for each oxide, which the added thickness mostly repeats.", "note": "This is one small glass. Its step scatters from glass to glass by 0.6 to 1.2 V, depending on the layer, so only the mean of many is a prediction. A state's shares are as the DFT code divides it among the atoms, and another division would give other shares.", "zero_of_the_shifts": "The blank only adds HfO₂ to HfO₂, which should shift nothing, yet its vacuum step lies 0.26 ± 0.05 V from that of the stack with no layer, for an unknown cause. So the zero of these shifts is unsure by about that much, and those from the blank were mostly more negative than the measured ones.", "threshold_shift_of_all_cells_V": {"mean": -0.777, "standard_error": 0.094, "cells": 124, "mean_from_the_stack_with_no_layer": -0.51}, "r2SCAN": {"vacuum_step_hafnia_less_silica_eV": -0.475, "slab_gap_eV": 1.787, "highest_filled_state_shares": {"Si": 0.02, "O": 0.44, "Hf": 0.0, "Ag": 0.53, "B": 0.0}, "lowest_empty_state_shares": {"Si": 0.02, "O": 0.34, "Hf": 0.06, "Ag": 0.58, "B": 0.0}, "threshold_shift_V": -0.146, "largest_force_left_eV_per_angstrom": 0.116, "dopants": {"Ag": {"effective_coordination_number": 3.67, "oxygen_bond_angstrom": 2.403, "share_of_its_oxygens_on_Si": 0.69, "share_of_its_oxygens_on_Hf": 0.56}, "B": {"effective_coordination_number": 2.99, "oxygen_bond_angstrom": 1.373, "share_of_its_oxygens_on_Si": 0.83, "share_of_its_oxygens_on_Hf": 0.0}}, "Si_O_Si_bridges": 39, "oxygens_on_one_Si": 18, "O_O_bonds": 0}, "structure_from_the_learned_potentials": {"cell_angstrom": [10.5, 10.5, 29.0], "elements": "Si O O Si Si O O O O Si O O O Si O Si O Si O O O O Si O Si Si Si Si O O Si O O O Si Si Si Si O O O O Si O O O Si O O O O O O O O Si O O O O O O O O O Si O Si O Si O Si O O O Hf O O Hf O Hf Hf Hf O O Hf Hf O Hf O O O Hf O Hf O O O O O Hf Hf O O Hf O Hf O O O O O O Hf Hf O O Hf O O O O O Hf O Hf O O O Hf O Hf O O O Hf Hf O O Hf O O O O O Ag O B Ag Ag O Ag B O Ag O O Ag", "tags": "01111010111010101101110001110011001101001000010100111111110111100010000121221121212121122221121111212221221111211112212212112222221221121211212111111111111111", "positions_angstrom": [[6.169, 8.598, 8.841], [0.974, 9.838, 11.663], [9.792, 3.052, 10.302], [9.865, 9.866, 11.328], [9.381, 5.547, 13.889], [3.147, 6.063, 7.082], [3.652, 5.706, 11.131], [7.966, 6.501, 6.339], [5.457, 8.475, 10.323], [6.986, 6.54, 12.265], [1.022, 6.832, 17.469], [3.481, 0.656, 8.502], [5.138, 4.962, 15.962], [1.668, 5.991, 7.772], [5.375, 10.102, 12.803], [1.436, 3.488, 6.473], [7.363, 9.0, 17.8], [0.402, 1.258, 15.756], [7.749, 8.847, 9.033], [3.834, 3.704, 17.98], [4.92, 1.134, 10.554], [1.437, 7.112, 11.721], [9.06, 3.06, 6.819], [9.16, 4.525, 7.463], [2.323, 1.757, 8.69], [0.125, 3.713, 11.573], [4.531, 4.85, 12.211], [2.086, 6.014, 10.754], [2.502, 4.258, 5.46], [5.231, 5.897, 5.682], [8.604, 7.688, 9.806], [9.778, 4.705, 12.523], [0.892, 1.212, 9.211], [1.892, 6.64, 9.252], [5.041, 8.788, 11.902], [9.204, 4.606, 18.652], [6.396, 6.218, 6.826], [1.851, 8.579, 12.278], [6.425, 4.864, 7.763], [9.197, 1.808, 7.852], [8.118, 6.496, 13.417], [5.918, 7.503, 7.682], [6.14, 3.351, 7.186], [2.119, 2.193, 7.137], [5.834, 2.175, 8.256], [2.892, 2.635, 9.947], [3.899, 4.96, 6.109], [3.419, 8.729, 11.891], [10.445, 3.09, 5.878], [4.702, 3.563, 6.437], [6.118, 5.176, 12.166], [1.404, 1.131, 14.392], [1.297, 4.616, 10.931], [0.68, 2.5, 12.523], [5.859, 7.619, 12.704], [3.723, 2.077, 11.246], [4.545, 3.28, 11.868], [9.259, 0.502, 10.245], [7.493, 2.953, 6.304], [3.852, 4.949, 13.668], [7.674, 6.832, 10.822], [9.766, 8.426, 10.587], [7.936, 2.218, 14.76], [9.209, 6.753, 8.67], [0.376, 6.528, 6.852], [5.028, 0.92, 8.92], [8.78, 4.437, 14.905], [9.854, 1.72, 9.334], [5.696, 10.062, 8.42], [9.309, 6.097, 7.222], [1.32, 4.409, 7.833], [3.821, 5.499, 15.2], [7.44, 10.191, 21.722], [2.159, 1.081, 19.563], [2.186, 2.455, 23.488], [5.69, 3.827, 22.013], [0.168, 4.087, 18.078], [0.381, 9.358, 18.186], [3.942, 6.41, 23.115], [2.243, 8.838, 19.796], [2.19, 3.825, 22.015], [5.695, 10.236, 18.375], [9.189, 9.077, 22.015], [4.129, 8.895, 18.001], [5.692, 5.265, 23.539], [7.411, 2.299, 19.378], [0.485, 7.655, 19.308], [7.438, 7.665, 21.531], [0.442, 6.412, 23.115], [0.437, 7.664, 21.531], [9.19, 7.706, 23.488], [5.777, 8.837, 19.896], [2.371, 10.097, 17.992], [5.692, 0.015, 23.538], [2.19, 5.043, 18.087], [6.89, 6.489, 17.57], [5.696, 1.108, 19.816], [7.787, 3.986, 18.058], [2.187, 7.705, 23.49], [10.475, 6.51, 14.582], [2.189, 9.076, 22.017], [7.442, 6.412, 23.114], [3.934, 7.664, 21.532], [1.602, 8.551, 13.848], [0.44, 1.162, 23.113], [0.44, 10.19, 21.725], [0.591, 2.281, 19.326], [2.107, 6.312, 19.683], [9.348, 1.174, 19.249], [8.896, 10.026, 12.579], [0.436, 2.413, 21.529], [4.074, 0.893, 17.82], [3.704, 7.131, 15.12], [1.664, 7.347, 15.564], [7.365, 7.466, 19.277], [9.19, 0.015, 23.539], [3.933, 2.413, 21.529], [5.61, 5.026, 18.104], [0.442, 4.941, 21.726], [2.19, 0.014, 23.539], [2.13, 3.616, 19.821], [5.687, 2.457, 23.484], [9.209, 6.172, 19.099], [3.926, 7.468, 19.458], [2.193, 5.264, 23.54], [3.94, 1.163, 23.113], [9.187, 2.457, 23.484], [3.94, 4.94, 21.725], [5.688, 7.706, 23.487], [9.19, 3.827, 22.013], [9.207, 3.587, 19.963], [7.441, 1.163, 23.112], [3.939, 10.189, 21.725], [9.754, 0.093, 16.026], [7.274, 1.017, 17.806], [5.689, 9.077, 22.014], [3.918, 2.271, 19.365], [7.435, 2.416, 21.528], [5.752, 3.588, 19.729], [9.036, 10.167, 17.943], [9.191, 5.265, 23.539], [9.08, 8.716, 19.773], [7.441, 4.942, 21.723], [3.912, 6.193, 17.912], [10.177, 2.674, 15.493], [6.92, 0.407, 14.153], [5.67, 6.286, 19.756], [1.608, 1.686, 13.129], [7.129, 0.661, 11.416], [5.715, 7.767, 16.063], [2.808, 1.431, 12.444], [3.684, 9.872, 14.552], [8.953, 3.06, 15.033], [2.156, 9.211, 16.225], [6.294, 3.411, 15.221], [2.369, 5.204, 15.909], [1.174, 1.363, 17.21], [9.679, 8.903, 14.381]]}, "structure_after_r2SCAN": {"cell_angstrom": [10.5, 10.5, 29.0], "elements": "Si O O Si Si O O O O Si O O O Si O Si O Si O O O O Si O Si Si Si Si O O Si O O O Si Si Si Si O O O O Si O O O Si O O O O O O O O Si O O O O O O O O O Si O Si O Si O Si O O O Hf O O Hf O Hf Hf Hf O O Hf Hf O Hf O O O Hf O Hf O O O O O Hf Hf O O Hf O Hf O O O O O O Hf Hf O O Hf O O O O O Hf O Hf O O O Hf O Hf O O O Hf Hf O O Hf O O O O O Ag O B Ag Ag O Ag B O Ag O O Ag", "tags": "01111010111010101101110001110011001101001000010100111111110111100010000121221121212121122221121111212221221111211112212212112222221221121211212111111111111111", "positions_angstrom": [[6.169, 8.598, 8.841], [1.03, 9.918, 11.464], [9.83, 3.123, 10.192], [9.884, 9.919, 11.31], [9.413, 5.567, 13.739], [3.147, 6.063, 7.082], [3.79, 5.753, 10.942], [7.966, 6.501, 6.339], [5.464, 8.507, 10.33], [7.02, 6.628, 12.223], [1.215, 6.988, 17.125], [3.481, 0.656, 8.502], [5.312, 5.118, 15.516], [1.668, 5.991, 7.772], [5.578, 10.217, 12.78], [1.436, 3.488, 6.473], [7.593, 9.196, 17.364], [0.424, 1.341, 15.431], [7.749, 8.847, 9.033], [4.061, 3.893, 17.55], [4.942, 1.092, 10.538], [1.636, 7.185, 11.688], [9.06, 3.06, 6.819], [9.16, 4.525, 7.463], [2.323, 1.757, 8.69], [0.176, 3.77, 11.449], [4.626, 4.866, 12.018], [2.195, 6.048, 10.724], [2.502, 4.258, 5.46], [5.231, 5.897, 5.682], [8.616, 7.711, 9.794], [9.795, 4.769, 12.352], [0.892, 1.212, 9.211], [1.892, 6.64, 9.252], [5.119, 8.926, 11.896], [9.416, 4.805, 18.187], [6.396, 6.218, 6.826], [1.896, 8.714, 12.178], [6.425, 4.864, 7.763], [9.197, 1.808, 7.852], [8.198, 6.611, 13.326], [5.918, 7.503, 7.682], [6.14, 3.351, 7.186], [2.119, 2.193, 7.137], [5.834, 2.175, 8.256], [2.944, 2.698, 9.861], [3.899, 4.96, 6.109], [3.491, 8.946, 11.956], [10.445, 3.09, 5.878], [4.702, 3.563, 6.437], [6.181, 5.254, 12.181], [1.489, 1.199, 14.178], [1.412, 4.658, 10.922], [0.716, 2.526, 12.341], [5.925, 7.725, 12.692], [3.824, 2.147, 11.128], [4.775, 3.332, 11.585], [9.237, 0.546, 10.259], [7.493, 2.953, 6.304], [3.805, 4.838, 13.397], [7.655, 6.838, 10.757], [9.741, 8.444, 10.631], [7.906, 2.194, 14.232], [9.209, 6.753, 8.67], [0.376, 6.528, 6.852], [5.028, 0.92, 8.92], [8.673, 4.428, 14.622], [9.854, 1.72, 9.334], [5.696, 10.062, 8.42], [9.309, 6.097, 7.222], [1.32, 4.409, 7.833], [3.909, 5.568, 14.848], [7.676, 10.397, 21.268], [2.386, 1.291, 19.128], [2.422, 2.661, 23.033], [5.926, 4.033, 21.558], [0.383, 4.283, 17.638], [0.622, 9.53, 17.79], [4.178, 6.616, 22.661], [2.486, 9.038, 19.355], [2.425, 4.031, 21.56], [5.921, 10.438, 17.918], [9.425, 9.283, 21.56], [4.372, 9.097, 17.586], [5.928, 5.471, 23.084], [7.634, 2.51, 18.933], [0.712, 7.841, 18.904], [7.674, 7.871, 21.076], [0.678, 6.618, 22.661], [0.673, 7.87, 21.076], [9.425, 7.912, 23.034], [6.024, 9.04, 19.443], [2.599, 10.277, 17.599], [5.927, 0.221, 23.083], [2.411, 5.218, 17.736], [7.071, 6.707, 17.074], [5.926, 1.306, 19.357], [7.995, 4.193, 17.604], [2.422, 7.911, 23.036], [10.544, 6.454, 14.446], [2.425, 9.282, 21.562], [7.677, 6.618, 22.66], [4.17, 7.87, 21.077], [1.402, 8.69, 13.684], [0.676, 1.368, 22.658], [0.675, 10.396, 21.27], [0.793, 2.466, 18.884], [2.354, 6.518, 19.303], [9.544, 1.368, 18.912], [9.014, 10.11, 12.622], [0.672, 2.619, 21.074], [4.283, 1.095, 17.368], [3.768, 7.178, 14.629], [1.805, 7.456, 15.237], [7.575, 7.653, 18.809], [9.425, 0.221, 23.084], [4.169, 2.619, 21.075], [5.825, 5.22, 17.637], [0.677, 5.147, 21.271], [2.426, 0.22, 23.084], [2.347, 3.804, 19.378], [5.923, 2.663, 23.029], [9.403, 6.368, 18.647], [4.167, 7.662, 19.012], [2.428, 5.47, 23.085], [4.176, 1.369, 22.659], [9.423, 2.663, 23.03], [4.176, 5.146, 21.27], [5.923, 7.912, 23.032], [9.426, 4.033, 21.558], [9.42, 3.801, 19.504], [7.676, 1.369, 22.657], [4.175, 10.395, 21.27], [9.845, 0.131, 15.68], [7.522, 1.218, 17.366], [5.925, 9.283, 21.56], [4.147, 2.46, 18.923], [7.671, 2.622, 21.073], [5.976, 3.791, 19.274], [9.261, 10.333, 17.642], [9.427, 5.471, 23.084], [9.293, 8.911, 19.337], [7.676, 5.148, 21.268], [4.115, 6.392, 17.466], [10.094, 2.689, 15.136], [7.274, -0.039, 14.55], [5.913, 6.474, 19.289], [1.684, 1.778, 12.952], [7.286, 1.16, 11.936], [6.022, 7.879, 15.417], [2.921, 1.593, 12.347], [4.074, 9.994, 14.492], [8.871, 3.049, 14.65], [2.447, 9.325, 15.864], [6.212, 3.364, 14.732], [2.497, 5.294, 15.608], [1.205, 1.517, 16.869], [9.526, 8.7, 14.3]]}, "run_times": ["melt and quench of 2 cells with the learned potential PET-MAD, 64 runs (158 atoms): 3,214 to 6,331 s each on 4 vCPUs (AMD EPYC, Intel Xeon).", "r²SCAN relaxation, 126 runs (158 atoms): 135 to 856 s each on 16 vCPUs (AMD EPYC, Intel Xeon).", "HSE06 single point, 4 runs (158 atoms): 378 to 540 s each on 16 vCPUs (AMD EPYC)."]}